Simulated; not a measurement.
{"step": "Ni(tmeda)Cl2* → NiCl2* + tmeda*", "covered_by": "H*, 4 in the cell, or 2.6 a nm²", "abbreviations": {"tmeda": "tetramethylethylenediamine, C6H16N2"}, "face": "NiSi(111)", "about": "Part of a network of reactions for the thermal atomic layer deposition of NiSi on itself. The slab was cut from the crystal at rev-vdW-DF2's lattice (a = 5.156, b = 3.364, c = 5.600 Å), and is 8.2 Å thick, with its lowest 57% of atoms held and Ni and Si outermost. In rev-vdW-DF2 it had the lowest surface energy, by only 1 to 3%, of 39 endings of 9 low-index faces that aren't polar, each in its smallest cell, at chemical potentials midway between those of the film's equilibria with its two neighbouring solids. In rev-vdW-DF2's tests of this slab with Cl, CO and an adatom, a finer k-mesh than the energies' moved an energy of adsorption by up to 0.01 eV (0.8%), a wider cell (where the site was the same) by 0.009 eV (0.7%), and more held layers by 0.03 eV (2.3%), where the percentages are of those energies' mean size.", "method": "Plane-wave PAW DFT in our DFT code. rev-vdW-DF2 made the structures and vibrations, from starts that learned potentials proposed, and r²SCAN+rVV10, optB88-vdW and RPBE are single points on those structures. optB88-vdW is close kin to rev-vdW-DF2, so their agreement shows little. RPBE has no dispersion, so it binds large fragments too weakly, to the slab and to each other. A star marks what is adsorbed. Energies are electronic, with no zero-point energy unless they say so. PET-MAD ran with D3 dispersion. The slab is Ni56Si64, with its lowest 68 atoms held, in a cell of 1.54 nm² by 27.5 Å, with a dipole correction. Its k-mesh is 2×2 shifted for structures and 3×3 shifted for energies, which are extrapolated from a Gaussian smearing of 0.2 eV. Each energy had a search for lower electronic states. rev-vdW-DF2's also tested for a magnet, and the other methods have spin only where it found one. In a bond or a structure the slab's atoms are marked (s) and the layer's (l), and z is from the slab's highest atom under the layer alone. Atoms count as bonded within 1.22 times the sum of their covalent radii plus 0.1 Å, and hollows of different stacking aren't told apart. Wavenumbers are with the slab held still, so by the reduced mass the stretch of a bond to one of its atoms is too low, by up to about half where that atom is much the lighter. The layer is held still too, so the stretch of a heavy atom's bond to one of its light atoms can be several times too low. The layer's copies are spectators, and whatever the equation names is added to them. Every structure has that same count, which stay whole on the slab but are arranged anew, and its energy is taken against the layer alone, as its own search arranged it, which needn't be the lowest way. What is added can squeeze the spectators into the rest of a small cell, which can cost more than on a wide face at this coverage. Only a metal atom that is added, bare or in a complex, may bond to spectators, and not if one of its ligands is their like. Any other bond to one counts as another species, and so as another step. Whether such a layer would form, or last at a process's temperature, isn't tested here. Each reactant and product is at its lowest found, in a cell of its own with the whole layer. But Ni(tmeda)Cl2* was sought by landing the free molecule, so a lower form may lie behind a barrier. A path may pass through such a form, and the values still count from the given one.", "the_layer_alone_in_rev-vdW-DF2": {"copies_by_their_bonds": {"H to 1 Si": 4}}, "search": "The learned potential PET-MAD began 64 scans, and refined the lowest. DFT tried 4 of its lowest paths, and a lower one may exist. Moves between sites, of the spectators too, are taken to be faster than the step.", "known_errors": ["Against 15 barriers of small molecules on Ru, Rh, Ir and NiAl, derived from measurements (three are those of functionals that match molecular beams, one of them RPBE), the mean absolute error was 0.41 eV (46% of the mean size) in rev-vdW-DF2, 0.50 (55%) in r²SCAN+rVV10, 0.35 (39%) in optB88-vdW and 0.16 (18%) in RPBE. On average rev-vdW-DF2 put the 7 from the gas 0.56 eV (77%) too low, the 5 splittings on the surface 0.29 eV (31%) too low and the 3 recombinations 0.28 eV (22%) too high. In rev-vdW-DF2, 29 differences between them of over 0.2 eV (0.87 on average) were 58% off, and 86% had the right sign. So rev-vdW-DF2 missed our pass mark (0.2 eV and 25%, with differences under 50% off and 85% right in sign). RPBE met it. Trends between faces are barely tested. No measured case had a halogen, a precursor or a large ligand, or was on Mo or a silicide.", "In all 26 whole reactions that were checked against tabulated enthalpies (of metal halides, carbonyls and RuO₄), all four methods put the way from the gaseous precursor to the film too far uphill, by a mean 1.6 to 1.9 eV a molecule (47% to 57% of the mean size). Their spread doesn't show this error, and how it's shared among the steps is unknown.", "That check is of clean faces. Among spectators only two values were checked, water's binding among O on Ru and CO's barrier to burning among O on Rh (with 0.44 of a layer, against the measured 0.5), and the mean absolute error was 0.18 eV (20% of the mean size) in rev-vdW-DF2, 0.33 (37%) in r²SCAN+rVV10, 0.18 (21%) in optB88-vdW and 0.27 (30%) in RPBE. These are too few for a pass.", "A lower arrangement may exist. A fragment that is no step's reactant has seldom had such a start.", "Of 161 random states and tops on covered faces, a search twice as long from another seed found one lower by over 0.1 eV for 29 (18%), by 1.12 eV at most, and only a higher one for 25. It found one for 1 of the 2 that had none.", "In 14 random cases with no spin in the narrower cells, VASP's r²SCAN+rVV10 gave the saddles' heights over their two ends within 0.008 eV of this program's on average (1.0% of their mean size), and 0.04 eV at worst."], "outcome": "On the lowest proposed path DFT couldn't converge this step's saddle, so the barrier is only an estimate, which may be too high or too low. The top is no stationary point: DFT relaxed it with its reacting coordinates held where PET-MAD's path was highest, and with springs on any other bond within the adsorbate that was about to part. ", "in_rev-vdW-DF2": {"apart": {"Ni(tmeda)Cl2*": "Cl to 1 Si (×2)"}, "at_the_top": {"bonds_to_the_slab_Å": {"Ni1–Si(s)": [2.79], "Cl26–Si(s)": [2.3], "Cl27–Si(s)": [2.18]}, "own_bonds_Å": {"Ni1–N6": 2.03, "C2–N6": 1.48, "N6–C7": 1.48, "N6–C11": 1.48, "C11–C14": 1.51, "Ni1–N17": 2.16, "C14–N17": 1.48, "N17–C18": 1.48, "N17–C22": 1.48, "Ni1–Cl26": 2.35, "Ni1–Cl27": 2.46}, "bader_charge_e": -0.55, "bader_charges_e": {"Ni1": 0.61, "C2": 0.29, "N6": -0.93, "C7": 0.28, "C11": 0.3, "C14": 0.31, "N17": -0.94, "C18": 0.29, "C22": 0.31, "Cl26": -0.66, "Cl27": -0.71}, "work_function_eV": {"the_layer_alone": 4.91, "with_it": 3.35}, "moment_of_the_cell_μB": 1.17, "to_the_nearest_spectators_Å": ["H9–H(l) 2.29", "H8–H(l) 2.98", "H19–H(l) 3.52"], "structure_Å": "Ni1 0.00 0.00 2.57; C2 -1.61 1.13 4.69; H3 -0.70 0.95 5.28; H4 -2.49 1.08 5.36; H5 -1.54 2.12 4.25; N6 -1.75 0.12 3.61; C7 -2.93 0.49 2.80; H8 -2.76 1.47 2.35; H9 -3.07 -0.25 2.00; H10 -3.84 0.52 3.43; C11 -1.95 -1.23 4.19; H12 -2.76 -1.21 4.95; H13 -2.28 -1.89 3.37; C14 -0.66 -1.73 4.80; H15 -0.80 -2.74 5.23; H16 -0.35 -1.08 5.63; N17 0.42 -1.74 3.79; C18 0.35 -2.97 2.98; H19 1.15 -2.95 2.23; H20 0.47 -3.87 3.61; H21 -0.61 -3.02 2.44; C22 1.73 -1.72 4.48; H23 2.54 -1.79 3.74; H24 1.81 -2.57 5.18; H25 1.85 -0.78 5.04; Cl26 -0.06 2.29 2.07; Cl27 2.39 0.30 2.08; Si(s) -0.74 -0.56 -0.06; Si(s) -0.42 2.00 -0.19; Si(s) 2.54 0.17 -0.09; H(l) -3.56 -2.42 1.45; H(l) -4.77 3.50 1.47; H(l) 3.39 -5.55 1.43"}}, "notes": ["Each method takes the free molecule at its own lowest spin, with 0 unpaired electrons in rev-vdW-DF2, but 2 in r²SCAN+rVV10 and 2 in RPBE. On the surface they all began from rev-vdW-DF2's spin, so one that favours another may bind it too weakly, by up to several tenths of an eV.", "Ni(tmeda)Cl2* is bound differently on the clean face (Ni to 1 Si; Cl to 1 Si (×2)), so the two faces' values are of unlike states.", "The clean face's top is no saddle."], "doubts": ["The barrier to getting through the layer from the gas has no estimate here, and may be what limits this step.", "Some of these results are doubtful; see the notes after them."], "notes_on_the_results": {"doubts": ["In rev-vdW-DF2 1 of 5 starts of Ni(tmeda)Cl2* didn't stay as they were. The lowest of those became Ni(tmeda)* + 2 Cl*, 1.61 eV below the given state, which may be short-lived.", "On PET-MAD 17 of 112 starts of Ni(tmeda)Cl2* on the clean face broke up, so it may split as it lands. Its state is only the lowest that stayed whole."]}, "run_times": ["a search for a fragment's layers with the learned potential PET-MAD (157 atoms): 5,716 s on 16 vCPUs (Intel Xeon).", "anneals by molecular dynamics, and relaxations with a learned potential, and not DFT (124 atoms): 100 s on one shared H100.", "relaxations with a learned potential, and not DFT (124 atoms): 1 s on one shared H100.", "rev-vdW-DF2 relaxation of a slab in our DFT code, 4 runs (124 atoms): 77 to 171 s each on 16 vCPUs (AMD EPYC, Intel Xeon).", "rev-vdW-DF2 single point on a slab in our DFT code, with a search for lower electronic states, 3 runs (124 atoms): 57 to 465 s each on 16 vCPUs (AMD EPYC, Intel Xeon).", "a search for a fragment's poses with the learned potential PET-MAD (147 atoms): 1,884 s on 16 vCPUs (AMD EPYC).", "a search for a step's saddles with the learned potential PET-MAD, 2 runs (147 to 151 atoms): 6,944 to 7,147 s each on 16 vCPUs (AMD EPYC).", "a search for a fragment's poses among spectators with the learned potential PET-MAD (151 atoms): 620 s on 16 vCPUs (AMD EPYC).", "rev-vdW-DF2 search for a saddle and its ends in our DFT code, with the learned potential PET-MAD choosing the steps (151 atoms): 17,050 s on 16 vCPUs (Intel Xeon).", "r²SCAN+rVV10 single point on a slab in our DFT code, with a search for lower electronic states (124 atoms): 301 s on 16 vCPUs (Intel Xeon).", "optB88-vdW single point on a slab in our DFT code, with a search for lower electronic states (124 atoms): 85 s on 16 vCPUs (AMD EPYC).", "RPBE single point on a slab in our DFT code, with a search for lower electronic states (124 atoms): 105 s on 16 vCPUs (Intel Xeon).", "rev-vdW-DF2 single point on a slab in our DFT code, with a search for lower electronic states (151 atoms): 628 s on 32 vCPUs (AMD EPYC).", "r²SCAN+rVV10 single point on a slab in our DFT code, with a search for lower electronic states (151 atoms): 313 s on 32 vCPUs (AMD EPYC).", "optB88-vdW single point on a slab in our DFT code, with a search for lower electronic states (151 atoms): 288 s on 32 vCPUs (AMD EPYC).", "RPBE single point on a slab in our DFT code, with a search for lower electronic states (151 atoms): 228 s on 32 vCPUs (AMD EPYC).", "rev-vdW-DF2 force constants of an adsorbate by finite differences in our DFT code, 5 runs (151 atoms): 1,689 to 3,406 s each on 16 vCPUs (AMD EPYC, Intel Xeon)."]}